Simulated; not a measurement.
{"formula": "La6Sb3AsSe2", "space_group": "C2/m", "property": "Bader charges", "method": {"name": "r²SCAN+rVV10, with Bader's analysis of the density", "program": "our DFT code", "known_error": "In our tests on over 100 crystals, our DFT code's and VASP's mean charges of an element differed by 0.01 e in the median, and by about 0.3 e at most, in perchlorates, where our DFT code's match a calculation with all the electrons."}, "notes": ["A Bader charge is not an oxidation state: in a salt it's usually smaller, and in an alloy it also counts how the atoms share the space.", "Our own script averages the atoms' charges, and gives any maximum of the density on a bond between two like atoms of a non-metal or metalloid to those atoms.", "Electrons between the atoms, as in an electride, count as an atom's unless the density has a maximum there.", "The values leave out spin–orbit coupling."], "values": {"mean_charges_e": {"La": 1.6, "Sb": -1.64, "As": -1.76, "Se": -1.44}, "mean_basin_volumes_Å3": {"La": 24.0, "Sb": 42.9, "As": 36.7, "Se": 35.1}}, "structure": {"cell": {"a": 19.479, "b": 4.478, "c": 8.929, "beta": 103.06}, "sites": [["La", "4i", 0.1621, 0, 0.5854], ["La", "4i", 0.1679, 0, 0.0785], ["La", "4i", 0.4987, 0, 0.2605], ["Sb", "2a", 0, 0, 0], ["Sb", "4i", 0.3319, 0, 0.6675], ["As", "2c", 0, 0, 0.5], ["Se", "4i", 0.3329, 0, 0.166]], "relaxed_in": "r²SCAN+rVV10", "starting_structure": "a calculated one from the Alexandria database"}, "ground_state": {"method": "r²SCAN+rVV10", "program": "our DFT code", "energy_above_hull_meV_per_atom": 16, "magnetic_order": "none"}, "run_times": {"this_property": ["Our DFT code, r²SCAN+rVV10 single point with Bader charges (12 atoms, 270 k-points): 51 s on 16 vCPUs (Intel Xeon)."]}}